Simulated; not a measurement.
{"formula": "ZrTe2", "space_group": "R-3m", "property": "Bader charges", "method": {"name": "r²SCAN+rVV10, with Bader's analysis of the density", "program": "our DFT code", "known_error": "In our tests on over 100 crystals, our DFT code's and VASP's mean charges of an element differed by 0.01 e in the median, and by about 0.3 e at most, in perchlorates, where our DFT code's match a calculation with all the electrons."}, "notes": ["A Bader charge is not an oxidation state: in a salt it's usually smaller, and in an alloy it also counts how the atoms share the space.", "Our own script averages the atoms' charges, and gives any maximum of the density on a bond between two like atoms of a non-metal or metalloid to those atoms.", "Electrons between the atoms, as in an electride, count as an atom's unless the density has a maximum there.", "The values leave out spin–orbit coupling."], "values": {"mean_charges_e": {"Zr": 1.77, "Te": -0.89}, "mean_basin_volumes_Å3": {"Zr": 15.0, "Te": 40.6}}, "structure": {"cell": {"a": 3.989, "c": 20.943}, "sites": [["Zr", "3a", 0, 0, 0], ["Te", "6c", 0, 0, 0.2487]], "relaxed_in": "r²SCAN+rVV10", "starting_structure": "a calculated one from the Alexandria database"}, "ground_state": {"method": "r²SCAN+rVV10", "program": "our DFT code", "energy_above_hull_meV_per_atom": 15, "magnetic_order": "none"}, "notes_on_the_results": {"notes": ["The remaining notes are on the crystal's structure and ground state.", "The crystal's relaxation began in space group C2/m with 3 atoms in the primitive cell, and ended within 0.03 Å of the higher symmetry of space group R-3m.", "The crystal lies 15 meV per atom above another structure of this formula, one from the Materials Project in space group P-3m1.", "Spin–orbit coupling takes the ground state's density of states at the Fermi level from 0.19 to 0.23 per eV per atom."]}, "run_times": {"this_property": ["Our DFT code, r²SCAN+rVV10 single point with Bader charges (3 atoms, 2,312 k-points): 13 s on 16 vCPUs (AMD EPYC)."]}}